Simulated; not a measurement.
{"step": "SiCl3CH2CHCH2* → SiCl2CH2CHCH2* + Cl*", "face": "MnP-type RhSi(011)", "about": "Part of a network of reactions for the thermal atomic layer deposition of RhSi on itself. The slab was cut from the crystal at rev-vdW-DF2's lattice (a = 5.570, b = 3.107, c = 6.393 Å), and is 7.0 Å thick, with its lowest 50% of atoms held and Si outermost. In rev-vdW-DF2 it had the lowest surface energy of 38 endings of 9 low-index faces that aren't polar, each in its smallest cell, at chemical potentials midway between those of the film's equilibria with its two neighbouring solids. In rev-vdW-DF2's tests of this slab with Cl, CO and an adatom, a finer k-mesh than the energies' moved an energy of adsorption by up to 0.02 eV (1.2%), and more held layers by 0.05 eV (3.8%), where the percentages are of those energies' mean size. The film is taken to be this form of the crystal, though it may grow in another, or be amorphous.", "method": "Plane-wave PAW DFT in our DFT code. rev-vdW-DF2 made the structures and vibrations, from starts that learned potentials proposed, and r²SCAN+rVV10, optB88-vdW and RPBE are single points on those structures. optB88-vdW is close kin to rev-vdW-DF2, so their agreement shows little, and RPBE has no dispersion, so it binds large fragments too weakly. A star marks what is adsorbed. Each fragment is alone in its cell on a clean face, where a film that grows is crowded and rough. Energies are electronic, with no zero-point energy unless they say so. The slab is Rh48Si48, with its lowest 48 atoms held, in a cell of 1.58 nm² by 25 Å, with a dipole correction. Its k-mesh is 2×2 shifted for structures and 2×2 shifted for energies, which are extrapolated from a Gaussian smearing of 0.2 eV. Each energy had a search for lower electronic states. rev-vdW-DF2's also tested for a magnet, and the other methods have spin only where it found one. Wavenumbers are with the slab held still, so by the reduced mass the stretch of a bond to one of its atoms is too low, by up to about half where that atom is much the lighter. Reactants and products are each at their lowest found, and apart, from runs that aren't among those timed here. For a metal complex that any cycle doses, a whole silane, H2, O2, O3 and N2O, that is only among the forms in which it lands from the gas. Free molecules and solids were relaxed in rev-vdW-DF2 too, in cells and meshes of their own, and each method has one cutoff for them and the slab. Atoms count as bonded within 1.22 times the sum of their covalent radii plus 0.1 Å, and hollows of different stacking aren't told apart.", "search": "The learned potential PET-MAD began 18 scans and 40 guesses with the bonds half made, and refined the lowest, which it also tried at 24 other places. Another learned potential climbed from 32 copies of the lowest tops. DFT tried 2 of the lowest paths, and a lower one may exist. Moves between sites and conformers are taken to be faster than the step. One calculator jumped between all these structures, which is the likely cause of any warning on its trajectory's energy.", "known_errors": ["Against 15 barriers of small molecules on Ru, Rh, Ir and NiAl, derived from measurements (three are those of functionals that match molecular beams, one of them RPBE), the mean absolute error was 0.41 eV (46% of the mean size) in rev-vdW-DF2, 0.50 (55%) in r²SCAN+rVV10, 0.35 (39%) in optB88-vdW and 0.16 (18%) in RPBE. On average rev-vdW-DF2 put the 7 from the gas 0.56 eV (77%) too low, the 5 splittings on the surface 0.29 eV (31%) too low and the 3 recombinations 0.28 eV (22%) too high. In rev-vdW-DF2, 29 differences between them of over 0.2 eV (0.87 on average) were 58% off, and 86% had the right sign. So rev-vdW-DF2 missed our pass mark (0.2 eV and 25%, with differences under 50% off and 85% right in sign). RPBE met it. Trends between faces are barely tested. No measured case had a halogen, a precursor or a large ligand, or was on Mo or a silicide.", "A random 162 steps were searched again on PET-MAD alone, about three times as hard and from another seed. In rev-vdW-DF2 its top was over 0.1 eV lower (about 14% of a typical barrier) in 24, and that much higher in 11. Only 10 of the lower ones were converged saddles that lead to the products, and those were at most 0.5 eV lower.", "As a test of the program alone, VASP made r²SCAN+rVV10 single points on the same structures for 1099 steps of smaller fragments without spin. Its barriers differed from our DFT code's by a mean 0.004 eV (0.6% of their mean size), and by at most 0.03."], "outcome": "The top is a saddle that was converged on DFT's forces, with a negative curvature along its mode. DFT relaxations from its two sides gave the structures before and after it. Those could stop at 0.05 eV/Å, so either may be a shelf and no true minimum.", "top_above_the_reactants_eV": {"rev-vdW-DF2": 0.94, "r²SCAN+rVV10": 1.05, "optB88-vdW": 0.98, "RPBE": 1.11, "range": "0.17 eV, 17% of their mean size (0.11 eV without RPBE)"}, "top_above_the_free_molecule_eV": {"rev-vdW-DF2": -0.15, "r²SCAN+rVV10": -0.2, "optB88-vdW": -0.25, "RPBE": 1.23, "range": "1.48 eV, 323% of their mean size (0.10 eV without RPBE)", "signs": "differ, but only by RPBE's"}, "reaction_energy_eV": {"rev-vdW-DF2": -1.33, "r²SCAN+rVV10": -1.42, "optB88-vdW": -1.14, "RPBE": -0.87, "range": "0.55 eV, 46% of their mean size (0.28 eV without RPBE)", "signs": "agree"}, "rates": {"about": "By transition-state theory, at kT/h over the highest in free energy of the top and the two sides, with no tunnelling, diffusion or count of equivalent paths. Where two fragments meet, a constant is per site, and is to be multiplied by both coverages. The adsorbate's atoms vibrate harmonically on a rigid slab, with imaginary modes and those under 50 cm⁻¹ raised to that, which understates the entropy of what is loosely bound.", "°C": [200, 300, 400], "forward": {"rev-vdW-DF2_zero_point_change_to_the_top_eV": -0.04, "rev-vdW-DF2_prefactor_over_the_top_at_300_°C_per_s": "4.6e+12", "log10_rate_constant_per_s": {"rev-vdW-DF2": [3.0, 4.7, 6.0], "r²SCAN+rVV10": [1.8, 3.8, 5.1], "optB88-vdW": [2.6, 4.4, 5.6], "RPBE": [1.1, 3.2, 4.6], "range": [1.9, 1.5, 1.4], "range_without_RPBE": [1.2, 0.9, 0.9]}}, "backward": {"rev-vdW-DF2_zero_point_change_to_the_top_eV": -0.02, "rev-vdW-DF2_prefactor_over_the_top_at_300_°C_per_s": "9.2e+12", "log10_rate_constant_per_s": {"rev-vdW-DF2": [-11.0, -6.8, -3.9], "r²SCAN+rVV10": [-13.2, -8.6, -5.4], "optB88-vdW": [-9.4, -5.5, -2.8], "RPBE": [-8.0, -4.4, -1.8], "range": [5.2, 4.2, 3.6], "range_without_RPBE": [3.8, 3.1, 2.6]}}, "from_the_gas": {"about": "Of an ideal gas that is trapped at every collision, and then either leaves or takes this step, on 15 sites a nm².", "collisions_per_site_and_s_at_10_Pa": [6100.0, 5500.0, 5100.0], "log10_chance_per_collision": {"rev-vdW-DF2": [-5.2, -5.3, -5.4], "r²SCAN+rVV10": [-4.6, -4.9, -5.1], "optB88-vdW": [-4.1, -4.5, -4.7], "RPBE": [-19.9, -17.5, -15.8], "range": [15.8, 13.0, 11.1], "range_without_RPBE": [1.1, 0.8, 0.7]}}}, "in_rev-vdW-DF2": {"apart": {"SiCl3CH2CHCH2*": "C to 1 Si (×2)", "SiCl2CH2CHCH2*": "C to 1 Rh; C to 1 Si; Si to 1 Rh and 1 Si; Cl to 1 Si", "Cl*": "Cl to 1 Si"}, "along_the_path": {"before": {"eV_against_the_top_on_the_structures_mesh": -0.86, "parting_Si9–Cl10_Å": 2.06, "bonded": "C to 1 Si (×2)"}, "top": {"eV_against_the_top_on_the_structures_mesh": 0.0, "parting_Si9–Cl10_Å": 2.49, "bonded": "C to 1 Si (×2); Cl to 1 Si"}, "after": {"eV_against_the_top_on_the_structures_mesh": -1.71, "parting_Si9–Cl10_Å": 4.38, "bonded": "C to 1 Si (×2); Si to 1 Rh; Cl to 1 Si"}}, "at_the_top": {"bonds_to_the_slab_Å": {"C1–Si(s)": [1.98], "C4–Si(s)": [1.93], "Cl10–Si(s)": [2.24]}, "own_bonds_Å": {"C1–C4": 1.57, "C4–C6": 1.53, "C6–Si9": 1.92, "Si9–Cl10": 2.49, "Si9–Cl11": 2.11, "Si9–Cl12": 2.07}, "bader_charge_e": -1.52, "bader_charges_e": {"C1": -0.59, "C4": -0.57, "C6": -0.63, "Si9": 2.27, "Cl10": -0.66, "Cl11": -0.72, "Cl12": -0.73}, "work_function_eV": {"clean": 4.84, "with_it": 4.93}, "largest_move_of_a_slab_atom_Å": 0.41, "wavenumbers_cm-1": "119i 29 47 53 72 96 122 138 173 197 239 278 337 362 430 449 504 547 623 669 772 875 956 999 1056 1077 1134 1179 1284 1376 1388 2894 2905 2923 2961 2973", "structure_Å": "C1 0.00 0.00 2.05; H2 -0.77 0.13 2.83; H3 0.59 -0.89 2.33; C4 0.93 1.26 1.99; H5 0.40 2.09 2.49; C6 2.32 1.09 2.62; H7 2.94 0.39 2.02; H8 2.30 0.76 3.67; Si9 3.27 2.76 2.69; Cl10 2.65 5.15 2.36; Cl11 2.89 3.24 4.71; Cl12 5.34 2.62 2.69; Si(s) -0.82 -0.49 0.32; Si(s) 1.29 1.86 0.19; Si(s) 2.80 5.33 0.13"}}, "notes": ["SiCl3CH2CHCH2* is taken as it lands from the gas, with no full bond from its Si to the slab. A form with one may be much lower, and may be the one in which it lands on another face.", "In RPBE the reactant lies above the free molecule at this structure, so that method's rates here mean little."], "run_times": ["a search for a fragment's poses with the learned potential PET-MAD (108 atoms): 954 s on 16 vCPUs (Intel Xeon).", "a search for a step's saddles with the learned potential PET-MAD (108 atoms): 1,328 s on 16 vCPUs (Intel Xeon).", "rev-vdW-DF2 search for a saddle and its ends in our DFT code, with the learned potential PET-MAD choosing the steps (108 atoms): 1,682 s on 16 vCPUs (AMD EPYC).", "rev-vdW-DF2 relaxation of a slab in our DFT code (96 atoms): 34 s on 16 vCPUs (AMD EPYC).", "rev-vdW-DF2 single point on a slab in our DFT code, with a search for lower electronic states, 3 runs (96 to 108 atoms): 30 to 548 s each on 16 vCPUs (AMD EPYC, Intel Xeon).", "r²SCAN+rVV10 single point on a slab in our DFT code, with a search for lower electronic states, 2 runs (96 to 108 atoms): 138 to 650 s each on 16 vCPUs (AMD EPYC, Intel Xeon).", "optB88-vdW single point on a slab in our DFT code, with a search for lower electronic states, 2 runs (96 to 108 atoms): 26 to 36 s each on 16 vCPUs (AMD EPYC).", "RPBE single point on a slab in our DFT code, with a search for lower electronic states, 2 runs (96 to 108 atoms): 19 to 125 s each on 16 vCPUs (AMD EPYC, Intel Xeon).", "searches for saddles and their ends with a learned potential, and not DFT (108 atoms): 8 s on one shared H100.", "rev-vdW-DF2 force constants of an adsorbate by finite differences in our DFT code, 2 runs (108 atoms): 2,104 to 2,633 s each on 16 vCPUs (Intel Xeon)."]}